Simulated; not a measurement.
{"formula": "Ba4RhPd", "space_group": "C2/c", "property": "Bader charges", "method": {"name": "r²SCAN+rVV10, with Bader's analysis of the density", "program": "our DFT code", "known_error": "In our tests on over 100 crystals, our DFT code's and VASP's mean charges of an element differed by 0.01 e in the median, and by about 0.3 e at most, in perchlorates, where our DFT code's match a calculation with all the electrons."}, "notes": ["Sites are numbered by element in the order of the structure's list, and are given only where an element's atoms differ by 0.05 e or more.", "A Bader charge is not an oxidation state: in a salt it's usually smaller, and in an alloy it also counts how the atoms share the space.", "Our own script averages the atoms' charges, and gives any maximum of the density on a bond between two like atoms of a non-metal or metalloid to those atoms."], "caution": "Some of these results are doubtful; see the notes after them.", "structure": {"cell": {"a": 9.099, "b": 17.657, "c": 7.714, "beta": 125.98}, "sites": [["Ba", "8f", 0.2385, 0.1856, 0.2487], ["Ba", "8f", 0.2437, 0.0519, 0.7409], ["Rh", "4e", 0, 0.0847, 0.25], ["Pd", "4e", 0, 0.5743, 0.25]], "relaxed_in": "r²SCAN+rVV10", "starting_structure": "a calculated one from the Alexandria database"}, "values": {"mean_charges_e": null}, "ground_state": {"method": "r²SCAN+rVV10", "program": "our DFT code", "energy_above_hull_meV_per_atom": 35, "magnetic_order": "ferromagnetic", "kind_of_order_is_decided_in_this_method": false}, "notes_on_the_results": {"notes": ["A run for this analysis departs from the ground state's: a moment differs by 0.68 μB. So one of the two isn't converged, or they are in different states. For that reason its figures, which follow, don't count as the crystal's values.", "Bader charges, in e, as each element's mean: Ba +0.82, Rh −1.76 and Pd −1.52.", "Where an element's atoms differ, their charges by site are: Ba1 +0.66 and Ba2 +0.99.", "The atoms' regions have mean volumes, in Å³, of: Ba 41.8, Rh 41.6 and Pd 42.0.", "The remaining notes are on the crystal's structure and ground state.", "Another structure of this formula, one from Alexandria in space group P2_1/c, lies 5 meV per atom below the crystal.", "The magnetic order is undecided, since a rougher run with opposed spins, which are slight within the atomic spheres, ended near or below parallel spins and wasn't followed up. DFT often gives a metal weak moments that the real one lacks, so this one's may not be real."]}, "run_times": {"this_property": ["Our DFT code, r²SCAN+rVV10 single point with Bader charges, 2 runs (12 atoms, 189 k-points, spin-polarised): 3.0 to 5.0 min each on 16 vCPUs (Intel Xeon)."]}}